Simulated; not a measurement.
{"material": "amorphous MgAl₂O₄", "defect": "Cl in place of O", "method": "These results are calculated by density functional theory, in the hybrid HSE06 unless a key names another functional. The film is modelled by 6 periodic cells, with no surface, which were chosen from 8 for a low energy and a wide gap. First the learned potential PET-MAD-S 1.6 quenched them from the melt at about 60 K/ps, with springs to keep hot anions from pairing. r²SCAN then aged each by keeping whichever of over 100 local disturbances lowered it, and r²SCAN+rVV10 relaxed it to zero stress. Plain r²SCAN then relaxed its atoms once more. Each site is a random O atom of a cell. The film only relaxes about the defect, and isn't melted or annealed with it, so an impurity that was there during growth may be bonded otherwise. Our plane-wave PAW DFT code relaxed each charge at fixed volume and spin, first in r²SCAN (500 eV) from distorted starts and from the neighbouring charges' structures, and then in HSE06 (450 eV) from the best of those, at the k-point (¼, ¼, ¼), with Γ too for the band edges. Spin–orbit coupling and zero-point motion are left out. Charged cells have Kumagai and Oba's correction, and vertical levels that of Gake et al., both in our own code, with the film's dielectric constants from perturbation theory in r²SCAN, at Γ in one to three of its cells.", "known_error": "In our tests, mostly on vacancies, H and main-group guests in oxides and nitrides, a site's thermodynamic level in HSE06 moved by 0.05 eV in VASP at the same structures (root mean square), by 0.2 in a cell four times as large, and by 0.2 with 60% more starts, which moved a mean of six sites by 0.1. Most hardly moved, and a few by 1 eV or more. Those starts moved HSE06's vertical levels by 0.4 eV, and formation energies in both HSE06 and r²SCAN by 0.2, apart from two sites in Si₃N₄. Where we compared them, HSE06's gaps of such cells lay from about 1.5 eV under measured ones (SiO₂ and AlN) to about 1 over (Nb₂O₅), so whether a level near an edge is in a real film's gap isn't settled.", "check_against_measurements": "In HSE06, eleven vertical levels in amorphous oxides were 0.9 eV from measured absorption, photoemission and detrapping energies (root mean square), which misses our bar of 0.6, though an absorption also has the attraction that these leave out. The error in a change was 1.2 eV, against 2.1 for predicting none. HSE06's thermodynamic levels in two silicate glasses failed against redox potentials in melts: under 80% of pairs were in order, and changes were worse than predicting none. A melt compensates each charge and these cells don't, and the errors follow the defect's charge, by about 1 eV for each unit.", "definitions": "A level is the Fermi level at which two relaxed charges are equal in energy, whatever barrier lies between them. A vertical level keeps the atoms of its first charge, and has no attraction between electron and hole. Each method's edges are its own highest filled and lowest empty levels of the same cell with nothing added. They can be tail states, and they and the film's own traps can lie on the miscoordinated atoms that a fast quench leaves. U is the level at which a charge gains an electron less that at which it loses one. It is given only at sites where every carrier is on or beside the defect, so its mean needn't be the difference of the mean levels. A carrier counts as spread if under about half of it lies in a sphere of 15 atoms' volume. So small a cell can't hold a shallow, hydrogen-like state. A state with no unpaired electron is spin-restricted. Each method has its own state of each charge, which is the lowest that it found, except that one with a spread carrier has to be 0.7 eV lower to count, and one with a carrier trapped elsewhere 0.5 eV. Charges that weren't tried can be lower, as the film itself can trap further carriers. A bond is any contact within 0.45 Å of the covalent radii's sum that no third atom bridges at over 80°. Formation energies have the Fermi level at the method's own valence edge, and exchange atoms with Cl₂ molecules and O₂ molecules. They leave out what the glass itself gained, where undoing the defect shows a gain.", "charges_tried": ["+1", "0", "−1"], "sites": 6, "levels": [{"charges": "+1/0", "above_valence_edge_in_hse06_ev": {"mean": 5.02, "standard_deviation": 0.31, "sites": 6}, "below_conduction_edge_in_hse06_ev": {"mean": 0.16, "standard_deviation": 0.28, "sites": 6}, "above_valence_edge_by_site_in_hse06_ev": [5.12, 5.08, 5.15, 5.33, 5.0, 4.42], "above_valence_edge_where_all_carriers_are_on_or_beside_the_defect_in_hse06_ev": {"mean": 4.88, "standard_deviation": 0.64, "sites": 2}, "above_valence_edge_in_r2scan_ev": {"mean": 4.07, "standard_deviation": 0.32, "sites": 6}, "notes_on_hse06": ["At 4 of the 6 sites a carrier lies mainly on the film's atoms beyond the defect's first neighbours at charge 0, in a trap that the film has anyway or that the defect made.", "At 2 of the 6 sites it lies above the conduction edge, so charge 0 is at best metastable.", "At 2 of the 6 sites the spin changes on the atoms beside the Cl, and hardly on the Cl itself."]}, {"charges": "0/−1", "above_valence_edge_in_hse06_ev": {"mean": 4.29, "standard_deviation": 0.58, "sites": 6}, "below_conduction_edge_in_hse06_ev": {"mean": 0.88, "standard_deviation": 0.45, "sites": 6}, "above_valence_edge_by_site_in_hse06_ev": [5.17, 4.68, 4.35, 3.73, 4.19, 3.62], "above_valence_edge_in_r2scan_ev": {"mean": 3.53, "standard_deviation": 0.53, "sites": 6}, "notes_on_hse06": ["At 4 of the 6 sites a carrier lies mainly on the film's atoms beyond the defect's first neighbours at charge 0 and −1, in a trap that the film has anyway or that the defect made.", "At 2 of the 6 sites a carrier lies mainly on the film's atoms beyond the defect's first neighbours at charge −1, in a trap that the film has anyway or that the defect made."]}, {"charges": "+1/−1", "above_valence_edge_in_hse06_ev": {"mean": 4.65, "standard_deviation": 0.38, "sites": 6}, "below_conduction_edge_in_hse06_ev": {"mean": 0.52, "standard_deviation": 0.26, "sites": 6}, "above_valence_edge_by_site_in_hse06_ev": [5.15, 4.88, 4.75, 4.53, 4.59, 4.02], "above_valence_edge_in_r2scan_ev": {"mean": 3.8, "standard_deviation": 0.39, "sites": 6}, "notes_on_hse06": ["At all 6 sites a carrier lies mainly on the film's atoms beyond the defect's first neighbours at charge −1, in a trap that the film has anyway or that the defect made."]}], "vertical_levels": [{"from_charge": "0", "to_charge": "+1", "above_valence_edge_in_hse06_ev": {"mean": 2.58, "standard_deviation": 1.52, "sites": 2}, "below_conduction_edge_in_hse06_ev": {"mean": 2.46, "standard_deviation": 1.47, "sites": 2}, "above_valence_edge_by_site_in_hse06_ev": [null, null, null, 3.66, null, 1.51], "notes_on_hse06": ["At 4 of the 6 sites there is no value, as a carrier lay away from the defect, the orbital nearest the gap wasn't the defect's, the changed state wasn't found on it, or a calculation failed. The mean leaves such sites out."]}, {"from_charge": "0", "to_charge": "−1", "above_valence_edge_in_hse06_ev": {"mean": 5.28, "sites": 1}, "below_conduction_edge_in_hse06_ev": {"mean": -0.27, "sites": 1}, "above_valence_edge_by_site_in_hse06_ev": [null, null, null, null, null, 5.28], "notes_on_hse06": ["At 5 of the 6 sites there is no value, as a carrier lay away from the defect, the orbital nearest the gap wasn't the defect's, the changed state wasn't found on it, or a calculation failed. The mean leaves such sites out.", "At 1 of the 6 sites it lies within the conduction band."]}], "states_in_hse06": [{"charge": "+1", "sites_where_it_is_the_lowest_of_the_charges_tried_somewhere_in_the_gap": 6, "sites_by_unpaired_electrons": {"0": 6}, "bonds_of_the_added_Cl": {"Mg": {"mean_number": 2.0, "mean_length_angstrom": 2.55}, "Al": {"mean_number": 1.7, "mean_length_angstrom": 2.32}}, "formation_energy_in_hse06_ev": {"mean": 0.45, "standard_deviation": 0.72, "sites": 6}, "formation_energy_in_r2scan_ev": {"mean": 1.35, "standard_deviation": 0.73, "sites": 6}}, {"charge": "0", "sites_by_where_its_carriers_lie": {"some trapped elsewhere in the film": 4, "on or beside the defect": 2}, "sites_where_it_is_the_lowest_of_the_charges_tried_somewhere_in_the_gap": 1, "sites_by_unpaired_electrons": {"1": 6}, "sites_by_element_with_most_spin": {"Al": 5, "Mg": 1}, "the_guests_spin_and_bonds_are_of": "the 2 of these sites with no carrier elsewhere", "spin_on_the_added_Cl_where_the_state_has_unpaired_electrons": {"mean": 0.1, "standard_deviation": 0.0, "sites": 2}, "bonds_of_the_added_Cl": {"Mg": {"mean_number": 2.0, "mean_length_angstrom": 2.46}, "Al": {"mean_number": 1.5, "mean_length_angstrom": 2.58}}, "formation_energy_in_hse06_ev": {"mean": 5.47, "standard_deviation": 0.86, "sites": 6}, "formation_energy_in_r2scan_ev": {"mean": 5.42, "standard_deviation": 0.93, "sites": 6}}, {"charge": "−1", "sites_by_where_its_carriers_lie": {"some trapped elsewhere in the film": 6}, "sites_where_it_is_the_lowest_of_the_charges_tried_somewhere_in_the_gap": 6, "sites_by_unpaired_electrons": {"0": 6}, "bonds_of_the_added_Cl": {"Mg": {"mean_number": 1.8, "mean_length_angstrom": 2.47}, "Al": {"mean_number": 1.7, "mean_length_angstrom": 2.41}}, "formation_energy_in_hse06_ev": {"mean": 9.76, "standard_deviation": 1.3, "sites": 6}, "formation_energy_in_r2scan_ev": {"mean": 8.95, "standard_deviation": 1.34, "sites": 6}}], "film": {"cells": 6, "atoms_in_a_cell": {"Al": 30, "Mg": 15, "O": 60}, "atoms_of_all_its_cells_by_number_of_bonds_in_r2scan": {"Al": {"4": 115, "5": 57, "6": 8}, "Mg": {"4": 20, "5": 57, "6": 13}, "O": {"2": 4, "3": 202, "4": 148, "5": 6}}, "density_in_r2scan_rvv10_g_per_cm3": 3.08, "static_dielectric_constant_in_r2scan": 8.49, "electronic_dielectric_constant_in_r2scan": 2.8, "gap_in_hse06_ev": 5.17, "gap_in_r2scan_ev": 4.1, "cells_found_to_trap_one_hole_stably_with_nothing_added_in_hse06": "6 of 6", "level_of_that_hole_above_valence_edge_in_hse06_ev": {"mean": 0.69, "standard_deviation": 0.19, "sites": 6}, "cells_found_to_trap_one_electron_stably_with_nothing_added_in_hse06": "1 of 6"}, "run_times": ["a batch of r²SCAN relaxations in our DFT code, 90 runs (105 atoms): 10 to 707 s each on 16 vCPUs (AMD EPYC, Intel Xeon).", "a batch of r²SCAN single points in our DFT code, 6 runs (105 atoms): 8 to 11 s each on 16 vCPUs (AMD EPYC).", "a batch of HSE06 relaxations in our DFT code, 37 runs (2 to 105 atoms): 10 to 963 s each on 16 vCPUs (AMD EPYC, Intel Xeon).", "a batch of HSE06 single points in our DFT code, 8 runs (105 atoms): 19 to 132 s each on 16 vCPUs (AMD EPYC)."]}